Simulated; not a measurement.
{"formula": "La2Ti2O7", "space_group": "Cmc2_1", "property": "vacancy", "of": {"defect": "Ti vacancy", "site": ["Ti", "4a", 0, 0.337, 0.458], "charge": 0}, "method": {"name": "r²SCAN supercell, relaxed in a fixed cell", "program": "dft", "known_error": "In 25 pure metals the vacancy's energy was 0.3 eV from the measured one on average and up to 1.1 eV off, and five vacancies other than O's in compounds with a gap were 0.2 to 1.1 eV too low; no alloy or metallic compound was checked, and of magnetic compounds only two oxides, whose O vacancies were 0.3 and 0.9 eV too high."}, "notes": ["It is in a supercell of 132 atoms that repeats every 11.2 Å.", "In the compound the chemical potential of Ti is at most its element's, and wherever it is lower, the vacancy costs less by as much.", "Only the neutral defect was calculated, though in a crystal with a gap a charged one may cost less.", "An element's sites are numbered in the order in which the structure lists them.", "The remaining notes are on the crystal's structure and ground state.", "A real form can lie above another if it is made at high pressure or temperature. DFT can also misrank two forms, as r²SCAN puts rutile above anatase, and hcp Co above bcc.", "In a wide-gap oxide of Ti, V, Nb, Ta, Mo or W, the gap in r²SCAN is typically 0 to 15% below the measured edge of absorption, by our tests."], "caution": "Some of these results are doubtful; see the notes after them.", "structure": {"cell": {"a": 3.909, "b": 25.591, "c": 5.581}, "sites": [["La", "4a", 0, 0.0525, 0], ["La", "4a", 0, 0.2022, 0.4169], ["Ti", "4a", 0, 0.337, 0.458], ["Ti", "4a", 0, 0.4392, 0.9972], ["O", "4a", 0, 0.0497, 0.527], ["O", "4a", 0, 0.1536, 0.9998], ["O", "4a", 0, 0.2805, 0.6734], ["O", "4a", 0, 0.2975, 0.1935], ["O", "4a", 0, 0.383, 0.8089], ["O", "4a", 0, 0.4077, 0.3166], ["O", "4a", 0, 0.4889, 0.7369]], "relaxed_in": "r²SCAN", "starting_structure": "a measured one from the Crystallography Open Database"}, "values": {"formation_energy_with_its_atom_put_in_its_element_eV": 12.95, "the_same_with_no_atom_moved_eV": 17.04, "element_as": "ω-Ti (space group P6/mmm, lower in r²SCAN than its usual form)", "change_of_net_moment_muB": 2.0}, "ground_state": {"method": "r²SCAN", "program": "dft", "energy_above_hull_meV_per_atom": 7, "magnetic_order": "none"}, "notes_on_the_results": {"notes": ["Those differ slightly, which adds to the error of any difference between the runs, and can by itself fail a check.", "Of the sites that DFT relaxed, the cheapest is Ti1.", "Relaxing moves the nearest atoms: 5 O by between 0.59 Å inwards and 0.28 Å outwards. That counts only the distance from the site, and the whole move is up to 1.14 Å. The distances that shorten by 0.4 Å or more, to under 3.6 Å, are 1 O–O from 2.71 to 1.21 Å, 2 La–Ti from 4.14 to 3.52 Å, 1 La–O from 3.95 to 2.77 Å, 2 La–O from 4.09 to 3.49 Å, 2 O–O from 3.75 to 2.98 Å, 2 O–O from 3.86 to 3.21 Å and 3 more, which may include new bonds. One further La atom moves by 0.8 Å.", "The crystal's gap in r²SCAN is 3.28 eV, and the vacancy leaves 2.0 empty states in it, about 1.3 eV above the valence band.", "Many real oxides, nitrides and halides trap a hole on one or two anions beside a cation's vacancy, and a functional without exact exchange tends to spread it. So such a vacancy's empty levels may lie much deeper in the gap, and nothing here shows that it is a shallow acceptor.", "A learned potential (PET-OMat) gave DFT its first guesses. It also pushed the atoms around this vacancy to look for other minima, and the lowest that it reached in that way led DFT to the form that counts. Such a search can miss a still lower one. 20 further starting structures for DFT had a new bond or two between the vacancy's anions, or one anion moved into the empty site. Those gave no clearly lower form. Also relaxed: Ti2 from a starting structure with bonded anions, 0.05 eV higher (its largest move is O's 1.61 Å and its shortest new contact is O–O at 1.22 Å); Ti1 from a starting structure with an anion in the empty site, 0.29 eV higher (its largest move is O's 1.60 Å, its shortest new contact is O–O at 1.44 Å and its highest filled level lies about 1.1 eV above the valence band); Ti2 from a starting structure with bonded anions, 0.41 eV higher (its largest move is O's 1.66 Å, its shortest new contact is O–O at 1.41 Å and its highest filled level lies about 0.6 eV above the valence band); Ti2 from a pushed guess, 0.57 eV higher; Ti1 from a starting structure with bonded anions, 0.57 eV higher; Ti1 from a starting structure with an anion in the empty site, 0.62 eV higher; Ti2 from a starting structure with an anion in the empty site, 0.67 eV higher; Ti2 from a starting structure with an anion in the empty site, 0.93 eV higher; Ti1 from a starting structure with bonded anions, 1.15 eV higher; Ti2 from a starting structure with bonded anions, 1.23 eV higher; Ti2 from a starting structure with bonded anions, 1.48 eV higher; Ti1 from a starting structure with bonded anions, 1.59 eV higher; and 8 more.", "The remaining notes are on the crystal's structure and ground state.", "The crystal lies 7 meV per atom above another structure of this formula, a measured one (COD 1001022) in space group P2_1."]}, "run_times": {"this_property": ["The learned potential PET-OMat, relaxations of a supercell with a vacancy (131 atoms, 2 defect positions): 5.9 min on 16 vCPUs (AMD EPYC).", "r²SCAN relaxation in a fixed cell, 30 runs (6 k-points): from 62 s (132 atoms, 8 steps) to 14 min (131 atoms, 24 steps) on 16 vCPUs, summing to 1.7 h.", "r²SCAN single point, 56 runs: from 11 s (22 atoms, 96 k-points) to 5.5 min (131 atoms, 6 k-points, spin-polarised) on 16 vCPUs, summing to 90 min.", "r²SCAN single point (22 atoms, 36 k-points): 38 s on 4 vCPUs (Intel Xeon).", "r²SCAN single point, 3 runs (131 atoms, 6 k-points, spin-polarised): 3.8 to 12 min each on 16 vCPUs, summing to 20 min.", "Together these used 58 vCPU-hours.", "Its runs, timed or not, include those on the perfect crystal, but not any shared ones behind its element's energy."]}}